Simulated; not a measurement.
{"formula": "Au6GaAl2", "space_group": "C2/c", "property": "orbital make-up of the electronic states", "method": {"name": "r²SCAN, with Löwdin's projections of the states", "program": "our DFT code", "known_error": "In our tests on 61 crystals, our DFT code and VASP agreed within 0.05 eV on a centre and 1 point on a share nine times in ten, but another choice of orbitals often changes a share by 10 to 60% of itself, and typically moves a centre by 0.1 eV, or by 0.3 for an early metal's d and 0.7 for a metal's p."}, "notes": ["Our DFT code projects the states on free atoms' orbitals, made orthogonal by Löwdin's method, and our own script averages over energy, so counts and shares are approximate.", "A shell's centre is the mean energy of the middle 80% of its filled states, over all its element's atoms, and its marks are the means around their 10% and 90% points. Its count includes its share of the bonds, so a formally empty shell has one too.", "Energies are from the Fermi level, and states are counted down to −12 eV, or −17 for Ga 4s, Ga 4p and Al 3p. A shell may have gaps between its marks, so its centre is a mean and needn't be a level. Weight in a distant band can pull a mark far out, and the centre too.", "Densities of states are of both spins, and are converged to about 5%, except beside narrow peaks and in dips. Those at the Fermi level are averaged over about 0.1 eV, so beside a steep edge they take in its tail.", "The rest of the states lies in shells that aren't named, such as most elements' outer s, or in no orbital, as between the atoms. Most metals' empty p shells aren't projected on, so their neighbours' counts and shares take in part of that weight.", "These states are calculated without spin–orbit coupling, which would split Au 5d."], "structure": {"cell": {"a": 16.456, "b": 8.973, "c": 4.383, "beta": 103.35}, "sites": [["Au", "8f", 0.0743, 0.1022, 0.0165], ["Au", "8f", 0.0958, 0.3917, 0.3127], ["Au", "8f", 0.2368, 0.393, 0.8504], ["Ga", "4e", 0, 0.6558, 0.25], ["Al", "8f", 0.1688, 0.149, 0.5786]], "relaxed_in": "r²SCAN", "starting_structure": "a calculated one from the Alexandria database"}, "values": {"filled_shells": {"Au 5d": {"electrons_per_atom": 9.6, "centre_eV": -5.01, "lower_mark_eV": -6.7, "upper_mark_eV": -3.2}, "Ga 4s": {"electrons_per_atom": 1.4, "centre_eV": -6.55, "lower_mark_eV": -9.7, "upper_mark_eV": -1.2}, "Ga 4p": {"electrons_per_atom": 2.3, "centre_eV": -4.15, "lower_mark_eV": -7.8, "upper_mark_eV": -0.6}, "Al 3p": {"electrons_per_atom": 2.3, "centre_eV": -4.42, "lower_mark_eV": -8.1, "upper_mark_eV": -0.7}}, "states_at_the_fermi_level_per_eV_per_atom": 0.29, "mean_states_per_eV_per_atom_in_ranges_from_the_fermi_level": {"−1.5 to 0 eV": 0.31, "−0.3 to 0 eV": 0.29, "0 to 0.3 eV": 0.29, "0 to 1.5 eV": 0.27}, "shares_at_the_fermi_level_percent": {"Al 3p": 29, "Au 5d": 19, "Ga 4p": 15, "Ga 4s": 4, "the rest": 34}, "states_at_the_fermi_level_per_eV_per_atom_of_its_element": {"Au 5d": 0.081, "Ga 4s": 0.1, "Ga 4p": 0.4, "Al 3p": 0.38}}, "ground_state": {"method": "r²SCAN", "program": "our DFT code", "energy_above_hull_meV_per_atom": 37, "magnetic_order": "none"}, "notes_on_the_results": {"notes": ["Within 1.5 eV of the Fermi level the density of states, per eV and atom and averaged over about 0.1 eV, is highest (0.36) at −1.20 eV. Within 1.5 eV of the Fermi level it is lowest (0.25) at +0.95 eV."]}, "run_times": {"this_property": ["Our DFT code, r²SCAN single point with density of states (18 atoms, 200 k-points, 1,296-point k-mesh for the density of states): 2.1 min on 16 vCPUs (Intel Xeon)."]}}